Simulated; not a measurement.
{"formula": "KCl", "space_group": "Fm-3m", "property": "sound speeds, the Debye temperature, and rough estimates of the thermal conductivity", "method": {"name": "Christoffel's equation for sound, starting from the crystal as relaxed in optB86b-vdW", "program": "VASP 6.6.1", "run_in": "optB86b-vdW", "by_quantity": ["Debye temperature, longitudinal speed of sound, transverse speed of sound: optB86b-vdW, from the elastic constants"], "in_general": "The elastic constants, from strained cells in the ground state's own method, give the speeds and the Debye temperature. Cahill's model gives the conductivity of a glass, and Slack's formula a rough one for the crystal, with no scattering calculated and the anharmonicity guessed from Poisson's ratio. In our test on 51 measured crystals, with r²SCAN's elastic constants, Slack's was typically off by a factor of 2.6, either way. The ground state's own program gives the stresses. Our own scripts fit the elastic constants to them, and apply the published formulas."}, "structure": {"cell": {"a": 6.25}, "sites": [["K", "4a", 0, 0, 0], ["Cl", "4b", 0.5, 0.5, 0.5]], "relaxed_in": "optB86b-vdW", "starting_structure": "a measured one from the Crystallography Open Database"}, "values": {"longitudinal_sound_speed_of_a_polycrystal_in_km/s": 4.07, "shear_sound_speed_of_a_polycrystal_in_km/s": 2.27, "Debye_mean_of_the_sound_speeds_in_km/s": 2.42, "highest_sound_speed_in_any_direction_in_km/s": 4.93, "lowest_sound_speed_in_any_direction_in_km/s": 1.72, "acoustic_impedance_of_a_polycrystal_in_MRayl": 8.3, "Debye_temperature_from_the_elastic_constants_in_K": 230, "least_lattice_thermal_conductivity_at_300_K_by_Cahill's_model_in_W/(m_K)": 0.47, "lattice_thermal_conductivity_at_300_K_by_Slack's_formula_in_W/(m_K)": 3.6}, "notes_on_the_results": {"notes": ["Sound, from the elastic constants by VASP's optB86b-vdW: in a polycrystal 4.07 km/s lengthwise and 2.27 in shear, from a bulk modulus of 19.7 GPa, a shear modulus of 10.5 GPa and a density of 2.03 g/cm³. Its acoustic impedance is 8.3 MRayl.", "The three waves' speeds in km/s are 4.93, 1.72 and 1.72 along a. Over all directions they range from 1.72 to 4.93.", "Debye temperature: 230 K, from a mean speed of 2.42 km/s, which is over the single crystal's directions and weights the slowest waves most.", "Cahill's model gives 0.47 W/(m K) at 300 K for the conductivity that its lattice would have as a glass, which is roughly the least that it could have.", "Slack's formula gives 3.6 W/(m K) at 300 K, for 2 atoms in the primitive cell and a Grüneisen parameter of 1.62, which is only guessed from Poisson's ratio, 0.27. No scattering of phonons was calculated."]}, "run_times": {"this_calculation": ["The learned potential PET-OMat, finite-difference Hessian to precondition DFT's relaxation, 2 runs (2 atoms): 1 s each on 4 vCPUs (AMD EPYC).", "VASP, optB86b-vdW relaxation in a fixed cell for the elastic constants, 2 runs (2 atoms, 7×7×7 k-mesh, 1 step): 19 to 23 s each on 16 vCPUs (AMD EPYC).", "Together these used 11 vCPU-minutes."]}}